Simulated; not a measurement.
{"material": "amorphous Ge₃₉Sb₁₉Te₂₂Se₂₀", "nominal_atomic_percent": {"Ge": 39.0, "Sb": 19.0, "Se": 20.0, "Te": 22.0}, "how_its_cells_were_made": "A learned potential (a NEP) cooled 6 melts of about 100 atoms (starting temperature 1200 K) at 0.7 K/ps, under 0.3 GPa, and another, PET-MAD, annealed them. VASP, in r²SCAN+rVV10 without spin, then relaxed each glass's atoms and volume at 0 K. The melts were cooled under a load, which was chosen to bring six trial glasses near their measured densities. So fast a quench leaves more disorder than a real glass has, and the composition may really crystallise or unmix.", "cell": "Number 2 of 6. One cell's values scatter about the glass's.", "atoms_in_the_cell": {"Ge": 41, "Sb": 20, "Se": 21, "Te": 23}, "structure": {"method": "A learned potential's quench, last relaxed in r²SCAN+rVV10 by our DFT code.", "cubic_cell_side_angstrom": 14.514, "positions_angstrom": {"Ge": [[0.17, 6.78, 13.69], [7.44, 3.23, 13.53], [6.34, 8.18, 9.57], [10.92, 7.53, 12.53], [3.92, 7.05, 13.67], [11.54, 12.84, 0.6], [3.84, 13.04, 8.13], [11.98, 1.85, 8.17], [4.2, 1.97, 11.7], [9.24, 1.25, 3.01], [9.18, 7.04, 6.83], [12.68, 0.44, 1.18], [2.49, 3.73, 13.56], [5.29, 6.11, 8.64], [6.41, 6.14, 2.8], [0.28, 12.13, 7.46], [1.91, 13.99, 0.02], [4.28, 8.48, 4.65], [3.06, 5.61, 7.66], [1.35, 10.08, 6.66], [5.12, 10.59, 5.94], [7.51, 4.66, 11.37], [9.8, 2.18, 13.78], [2.57, 3.16, 8.17], [11.65, 9.52, 3.2], [7.23, 9.54, 2.08], [9.65, 14.2, 14.25], [2.49, 10.5, 13.86], [12.49, 10.6, 14.08], [10.03, 5.48, 1.49], [0.87, 7.23, 4.79], [5.48, 9.94, 11.23], [0.68, 0.21, 10.04], [14.46, 8.1, 6.94], [9.72, 5.77, 9.05], [5.91, 3.73, 1.14], [12.96, 14.22, 4.86], [13.09, 4.04, 8.45], [8.74, 10.63, 12.6], [8.18, 11.81, 8.93], [10.55, 7.19, 3.3]], "Sb": [[1.03, 2.79, 2.96], [5.32, 2.68, 5.16], [10.2, 14.27, 5.09], [6.62, 1.89, 7.62], [5.51, 14.06, 14.06], [11.14, 10.68, 5.67], [5.27, 14.48, 4.21], [1.36, 7.17, 9.03], [0.25, 0.01, 2.76], [4.16, 1.19, 9.03], [12.94, 11.06, 9.17], [13.86, 1.2, 13.36], [10.95, 2.77, 1.61], [12.0, 8.76, 7.65], [13.07, 3.93, 4.09], [11.8, 2.91, 12.17], [14.05, 0.36, 7.37], [10.95, 0.79, 10.39], [1.44, 2.08, 6.01], [3.24, 5.95, 4.99]], "Se": [[1.76, 12.54, 9.49], [14.32, 4.52, 6.38], [2.13, 5.95, 12.25], [13.39, 11.84, 4.92], [3.73, 5.04, 0.78], [3.42, 14.1, 12.42], [13.4, 9.53, 1.55], [5.03, 8.25, 2.28], [7.95, 14.39, 1.5], [11.0, 6.03, 5.38], [6.63, 1.34, 12.13], [9.02, 3.57, 9.84], [6.63, 9.7, 13.29], [3.18, 9.58, 11.74], [9.42, 10.09, 10.43], [5.24, 4.68, 10.6], [8.58, 13.02, 12.46], [8.28, 7.01, 10.81], [13.01, 13.8, 11.06], [11.65, 5.92, 14.27], [10.11, 9.37, 14.14]], "Te": [[6.91, 5.43, 6.74], [13.84, 6.38, 2.82], [6.59, 11.39, 3.92], [12.24, 6.01, 10.0], [7.22, 9.58, 7.49], [10.11, 11.58, 2.42], [0.67, 3.58, 9.98], [4.23, 1.47, 1.26], [5.8, 12.32, 10.34], [6.94, 13.79, 6.53], [13.38, 8.8, 12.15], [7.78, 3.26, 3.86], [0.48, 11.98, 13.23], [11.02, 12.75, 7.98], [3.3, 9.1, 8.11], [8.16, 7.95, 4.09], [7.79, 6.35, 0.46], [1.88, 9.67, 4.06], [10.22, 2.33, 6.32], [3.73, 12.03, 1.07], [1.95, 8.3, 0.65], [2.77, 13.96, 5.48], [0.02, 3.66, 0.33]]}}, "density": {"method": "The volume that VASP's r²SCAN+rVV10 gave after the learned potential's quench.", "known_error": "It was about 4% under the measured density in 32 chalcogenide glasses and films.", "g_per_cm3": 5.43}, "thermal_conductivity": {"method": "Calculated by the harmonic theory of Allen and Feldman, in r²SCAN+rVV10 without spin, by our plane-wave PAW DFT code. That relaxed the cell's atoms again at its volume, to 0.003 eV/Å, and found its force constants by perturbation theory, at 300 eV and Γ. They were interpolated to 4×4×4 wavevectors. The long-ranged forces of the Born charges are left out in this cell, where the filled and empty levels at that k-point, which may be a defect's, lie within 0.5 eV, and the levels there are smeared by 0.05 eV. A mode's diffusivity sums its couplings to the others by the heat flux, and we gave that sum's delta function a Gaussian's standard deviation of 0.34 meV, which is four spacings of the lower half of the modes. The modes have Bose–Einstein statistics, and the structure is frozen at every temperature. Anharmonicity, the long free paths of sound waves, any electrons' heat and a film's interfaces are left out.", "known_error": "It usually reads low, and it failed its check on changes. For about 35 chalcogenide glasses and films at room temperature, it gave a median of about 0.75 of the measured value, and 0.6 to 1.15 for eight in ten. Most bulk selenides read about 0.7, as did Ge₂Sb₂Te₅, the best-measured film, while one laboratory's films and two Te-rich glasses mostly read high. It followed the changes among bulk Ge–Ga–Se glasses, but among like tellurides it did worse than assuming none. Other temperatures are unchecked, and many such glasses soften or crystallise below 600 K.", "at_300_k_w_per_m_k": 0.171, "along_x_y_and_z_at_300_k_w_per_m_k": [0.164, 0.187, 0.163], "by_temperature_w_per_m_k": {"100 K": 0.157, "150 K": 0.165, "200 K": 0.169, "250 K": 0.17, "300 K": 0.171, "400 K": 0.172, "500 K": 0.173, "600 K": 0.173}}, "run_times": ["r²SCAN+rVV10 relaxation, perturbation theory and Allen–Feldman sums in our DFT code (105 atoms): 1,078 s on 16 vCPUs (AMD EPYC)."]}